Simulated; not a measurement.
{"formula": "Ba3MgTa2O9", "space_group": "P-3m1", "property": "the gap in a hybrid whose share of exact exchange follows the crystal's screening", "method": {"name": "a dielectric-dependent hybrid, starting from the crystal as relaxed in r²SCAN", "program": "dft", "run_in": "DD-r²SCANH with spin–orbit coupling", "in_general": "DD-r²SCANH is r²SCAN with a share 1/ε∞ of exact exchange at every range. Elements beyond Ni bring spin–orbit coupling, except beside some lanthanides. Zero-point motion, narrowing wide gaps by up to 1 eV, is omitted. Allowing for both, over 39 solids (Riemelmoser et al., 2026, Nat. Commun. 17, 8323) its mean error was 0.1 eV for gaps under 4.5 eV and 0.4 above. HSE06 rivals it only below 2 eV. The DFT code gives the permittivity and the levels, and our own scripts find the band edges among them.", "caveats": ["This hybrid has no fitted number, but its authors chose r²SCAN as its base by agreement with measured band gaps, and this crystal may have been among those compared."]}, "notes": ["The DFT code calculated the crystal as relaxed in r²SCAN, with no atom moved, in the dielectric-dependent hybrid DD-r²SCANH, which here is r²SCAN with 23.5% exact exchange at every range."], "structure": {"cell": {"a": 5.781, "c": 7.102}, "sites": [["Ba", "1a", 0, 0, 0], ["Ba", "2d", "1/3", "2/3", 0.3363], ["Mg", "1b", 0, 0, 0.5], ["Ta", "2d", "1/3", "2/3", 0.823], ["O", "3e", 0.5, 0, 0], ["O", "6i", 0.1719, 0.8281, 0.6752]], "relaxed_in": "r²SCAN", "starting_structure": "a measured one from the Crystallography Open Database"}, "values": {"band_gap_by_DD-r²SCANH_in_eV": 5.76, "excess_of_the_least_direct_gap_over_the_band_gap_by_DD-r²SCANH_in_eV": 0.12, "electronic_permittivity_by_r²SCAN": 4.25}, "notes_on_the_results": {"notes": ["That share is the inverse of the electronic permittivity, which by perturbation theory in r²SCAN is 4.25, the mean of the principal values 4.19, 4.29 and 4.29.", "Band gap in DD-r²SCANH, with spin–orbit coupling: 5.76 eV, indirect, from A to Γ. The least direct gap is 5.89 eV, at Γ. Without the coupling the band gap is 5.84 eV."]}, "run_times": {"this_calculation": ["r²SCAN DFPT permittivity and Born charges with their ground state (15 atoms, 4×4×4 k-mesh, 4×4×4 k-mesh for the field's response in a reduced basis): 48 s on 16 vCPUs (AMD EPYC).", "r²SCAN-based global hybrid single point with band energies (15 atoms, 36 k-points, bands at 2 k-points): 40 s on 16 vCPUs (Intel Xeon).", "r²SCAN+SOC single point with band energies (15 atoms, 36 k-points, with a search for the band edges over many further k-points): 89 s on 16 vCPUs (AMD EPYC).", "r²SCAN-based global hybrid+SOC single point with band energies (15 atoms, 36 k-points, bands at 1 k-point): 97 s on 16 vCPUs (AMD EPYC).", "Together these used 73 vCPU-minutes."]}}